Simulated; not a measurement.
{"formula": "La5Au3", "space_group": "P6_3/mcm", "property": "electric field gradients and quadrupole couplings", "method": {"name": "r²SCAN", "program": "dft", "known_error": "These runs use's own PAW data, which differ from the ground state's."}, "notes": ["The gradients are for atoms at rest. Vzz is the tensor's principal value of largest size. A coupling is the size of eQVzz/h, for the isotope's tabulated quadrupole moment Q (Stone, IAEA, INDC(NDS)-0833, 2021). A site's number counts its element's sites in the structure's order.", "Spin–orbit coupling is left out, which can move the gradients at and beside Au. In our tests it moved some heavy elements' by next to nothing, and Bi's in Bi₂Se₃ by over half."], "caution": "Some of these results are doubtful; see the notes after them.", "values": {"sites": {"La1": {"Vzz_1e21_V_per_m2": 4.87, "asymmetry": 0.0, "isotope": "139La", "quadrupole_coupling_size_MHz": 24.3, "highest_NQR_line_MHz": 5.2}, "La2": {"Vzz_1e21_V_per_m2": 6.01, "asymmetry": 0.37, "isotope": "139La", "quadrupole_coupling_size_MHz": 29.9, "highest_NQR_line_MHz": 6.32}, "Au": {"Vzz_1e21_V_per_m2": -11.4, "asymmetry": 0.8, "Vzz_axis": "along c", "isotope": "197Au", "quadrupole_coupling_size_MHz": 150, "highest_NQR_line_MHz": 82.9}}}, "structure": {"cell": {"a": 8.886, "c": 7.053}, "sites": [["La", "4d", "1/3", "2/3", 0], ["La", "6g", 0.2442, 0, 0.25], ["Au", "6g", 0.6031, 0, 0.25]], "relaxed_in": "r²SCAN", "starting_structure": "a calculated one from the Alexandria database"}, "ground_state": {"method": "r²SCAN", "program": "dft", "energy_above_hull_meV_per_atom": 41, "magnetic_order": "none"}, "notes_on_the_results": {"notes": ["By Löwdin's projections in the DFT code, Au's d orbitals hold 9.54 electrons, and dxy + dx²−y² − (dxz + dyz)/2 − dz² is −0.06, with z along the axis of Vzz. These counts move charge from anions to cations, so they compare only between sites with like neighbours, and to about 0.03 electron. A positive imbalance makes Vzz more positive, but uneven p orbitals, which aren't counted, often outweigh it.", "The gradient at Au is less sure than the known error says. Those of linear gold(I) were 11 to 38% too small, and those of square-planar gold(III) up to 1.9 mm/s off, most of all where the measured one is near zero.", "At La1 and La2, a coarser mesh of k-points may change the gradient by up to a quarter, or by 0.04 × 10²¹ V/m² where it is small.", "Where the asymmetry is near 1, Vzz's sign and axis say little."]}, "run_times": {"this_property": ["r²SCAN single point with electric field gradients (16 atoms, 441 k-points): 82 s on 4 vCPUs (Intel Xeon).", "r²SCAN single point with electric field gradients on a coarser k-mesh as a check (16 atoms, 252 k-points): 36 s on 4 vCPUs (Intel Xeon).", "r²SCAN single point (16 atoms, 252 k-points): 59 s on 4 vCPUs (Intel Xeon).", "Together these used 12 vCPU-minutes."]}}